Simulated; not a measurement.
{"formula": "CaC2", "space_group": "C2/m", "property": "elastic stiffness", "method": {"name": "r²SCAN, from the stresses under strains of about 1% with the atoms relaxed, at 0 K", "program": "dft", "known_error": "In our tests of r²SCAN on semiconductors and insulators without moments, the bulk modulus was typically 6% from the measured one (167 crystals), and the shear modulus 4%, mostly too high (57)."}, "notes": ["The constants are the independent ones, in Voigt's notation, with x along a and y in the plane of a and b.", "The first three moduli are a polycrystal's, as Hill's means of Reuss's and Voigt's bounds, and they give the sound speeds and the Debye temperature. The hydrostatic bulk modulus is a single crystal's, in the limit of zero pressure. The minimum conductivity is Cahill's estimate of what vibrations alone would carry in the same solid fully disordered, at high temperature, and isn't the crystal's.", "An elastically stable crystal can still have unstable vibrations.", "The remaining notes are on the crystal's structure and ground state.", "The gap in r²SCAN is typically 20 to 30% too narrow, by our tests."], "caution": "Some of these results are doubtful; see the notes after them.", "values": {"bulk_modulus_GPa": 59.1, "shear_modulus_GPa": 15.3, "young_modulus_GPa": 42.3, "poisson_ratio": 0.38, "elastically_stable": true, "elastic_constants_GPa": {"C11": 99.2, "C12": 25.2, "C13": 65.4, "C22": 106, "C23": 30.1, "C33": 88.2, "C44": 16.7, "C55": 55.0, "C66": 1.2, "C15": -19.0, "C25": 11.7, "C35": 1.7, "C46": -1.1}, "density_g_per_cm3": 2.2, "hydrostatic_bulk_modulus_GPa": 58.8, "bulk_modulus_bounds_GPa": [58.8, 59.4], "shear_modulus_bounds_GPa": [4.5, 26.1], "universal_anisotropy_index": 24, "bulk_over_shear_modulus": 3.86, "young_moduli_along_x_y_z_GPa": [42.7, 92.1, 40.3], "linear_compressibilities_along_x_y_z_per_TPa": [4.72, 6.76, 5.53], "longitudinal_sound_speed_km_per_s": 6.02, "transverse_sound_speed_km_per_s": 2.64, "mean_sound_speed_km_per_s": 2.98, "debye_temperature_K": 351, "minimum_lattice_thermal_conductivity_W_per_m_K": 0.98}, "measured": ["Measured on CaC2 (CaC2-I, tetragonal, I4/mmm): bulk modulus 62 GPa (powder, in situ high-pressure XRD).", "Measured: density 2.17 g/cm³ (III, X-ray density)."], "structure": {"cell": {"a": 7.172, "b": 3.824, "c": 7.393, "beta": 107.03}, "sites": [["Ca", "4i", 0.2033, 0, 0.2465], ["C", "4i", 0.0792, 0, 0.5641], ["C", "4i", 0.4516, 0, 0.058]], "relaxed_in": "r²SCAN", "starting_structure": "a calculated one from the Materials Project"}, "ground_state": {"method": "r²SCAN", "program": "dft", "energy_above_hull_meV_per_atom": 90, "magnetic_order": "none"}, "notes_on_the_results": {"notes": ["The crystal is so anisotropic that its polycrystal's shear modulus, and what follows from that, is only a rough guide. The stiffness against a strain in the proportions ε₄ = 0.1, ε₆ = 1 is so near zero that a small error could make the crystal unstable.", "With so soft a strain, the shear modulus, and all that follows from that, is rough."]}, "run_times": {"this_property": ["r²SCAN relaxation in a fixed cell for the elastic constants, 5 runs (6 atoms, 192 k-points): from 10 s (2 steps) to 13 s (4 steps) on 4 vCPUs (AMD EPYC), summing to 61 s.", "r²SCAN relaxation in a fixed cell for the elastic constants, 4 runs (6 atoms, 192 k-points): from 8 s to 10 s (both of those: 4 steps) on 16 vCPUs (AMD EPYC), summing to 35 s.", "Together these used 13 vCPU-minutes."]}}